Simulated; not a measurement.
{"formula": "Cu4Zn3Al2", "space_group": "P-3m1", "property": "plasma frequency and Fermi velocity", "method": {"name": "r²SCAN", "program": "The DFT code and BoltzTraP2 26.3.1", "known_error": "In our tests on 28 metals, its plasma frequencies missed the measured ones by 13% in the median and were mostly too high, most of all in the magnets Fe and FeSn, at 1.7 and 2.6 times the measured."}, "notes": ["BoltzTraP2 interpolated the bands from 214 irreducible k-points. The sums over the Fermi surface are at 300 K, without spin–orbit coupling. The plasma frequency is Drude's, unscreened. All electrons are taken to have one mean free path λ, which isn't calculated. Correlations that make electrons heavier are left out."], "structure": {"cell": {"a": 4.149, "c": 7.718}, "sites": [["Cu", "2c", 0, 0, 0.3331], ["Cu", "2d", "1/3", "2/3", 0.1109], ["Zn", "1a", 0, 0, 0], ["Zn", "2d", "1/3", "2/3", 0.4352], ["Al", "2d", "1/3", "2/3", 0.7827]], "relaxed_in": "r²SCAN", "starting_structure": "a calculated one from the Alexandria database"}, "values": {"plasma_frequency_eV": 8.02, "rms_fermi_velocity_1e5_m_per_s": 14.4, "resistivity_times_mean_free_path_1e-16_ohm_m2": 11.2, "lowest_plasma_frequency_eV": 7.53, "highest_plasma_frequency_eV": 8.26, "resistivity_times_mean_free_path_along_best_axis_1e-16_ohm_m2": 10.5, "resistivity_times_mean_free_path_along_worst_axis_1e-16_ohm_m2": 13.1}, "ground_state": {"method": "r²SCAN", "program": "dft", "energy_above_hull_meV_per_atom": 36, "magnetic_order": "none"}, "notes_on_the_results": {"notes": ["The plasma frequency is 8.26 eV in the ab plane and 7.53 along c, with a root mean square of 8.02. On their own k-mesh, these sums have 0.15 states per eV and atom at the Fermi level.", "The resistivity times λ is 10.5 × 10⁻¹⁶ Ω m² in the ab plane and 13.1 along c, with a harmonic mean of 11.2."]}, "run_times": {"this_property": ["r²SCAN single point with band energies (9 atoms, 450 k-points, bands at 84 k-points): 16 s on 4 vCPUs (AMD EPYC).", "r²SCAN single point with band energies, 2 runs (9 atoms, 450 k-points): 8 s (bands at 214 k-points) and 15 s (bands at 320 k-points) on 16 vCPUs (AMD EPYC).", "BoltzTraP2, band interpolation and Boltzmann transport, 2 runs (9 atoms, 6 bands): 8 s (84 irreducible k-points) and 11 s (214 irreducible k-points) on 4 vCPUs (AMD EPYC).", "Together these used 8.5 vCPU-minutes."]}}